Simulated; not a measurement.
{"formula": "Pr3NiGa10", "space_group": "Pmmm", "property": "electron–phonon coupling and superconductivity", "method": {"name": "Harmonic phonons and their coupling to the electrons by linear response in r²SCAN, without spin–orbit coupling, and then the isotropic Eliashberg equations, with an assumed μ* of 0.13, the conventional value (arXiv:cond-mat/9604124), which we take at the phonons' root mean square energy", "program": "our DFT code", "known_error": "In our tests on 39 superconductors it gave 0.3 to 5.5 times the measured transition temperature, and typically 1.3 times, on 20 its λ was typically 1.5 times the value inferred from experiment, and a few metals that hardly superconduct, or don't, got transitions of up to 12 K, but no crystal in those tests has 4f moments."}, "notes": ["The mesh of phonons stands for a supercell 13 Å wide. The electrons' smearing of 0.4 eV, with which the phonons were calculated, can hide a weak charge-density wave. For the sums over the Fermi surface, the phonons and their coupling were interpolated onto a much denser mesh.", "The 4f moments of Pr, which would break the pairs and could remove any transition, are left out.", "A transition temperature of zero means that none was found down to 0.1 K.", "Our own script gets the gap at 0 K, which is Δ and not 2Δ, from the isotropic transition by Mitrović's fit, the coherence length from that gap, and the penetration depth from λ and the plasma energy, as means over directions for a crystal without defects.", "The remaining notes are on the crystal's structure and ground state.", "Pr is calculated as trivalent, with its 4f electrons held in the core, so their moment and levels are left out. Its PAW file is pslibrary's, regenerated with an added f projector that was set by agreement with VASP."], "caution": "Some of these results are doubtful; see the notes after them.", "structure": {"cell": {"a": 4.263, "b": 4.282, "c": 15.202}, "sites": [["Pr", "1a", 0, 0, 0], ["Pr", "2s", 0.5, 0, 0.2518], ["Ni", "1d", 0.5, 0, 0.5], ["Ga", "2q", 0, 0, 0.4161], ["Ga", "2r", 0, 0.5, 0.1583], ["Ga", "2r", 0, 0.5, 0.3177], ["Ga", "2t", 0.5, 0.5, 0.0809], ["Ga", "2t", 0.5, 0.5, 0.4159]], "relaxed_in": "r²SCAN", "starting_structure": "a calculated one from the Materials Project"}, "values": {"electron_phonon_coupling_lambda": 0.39, "lambda_by_the_element_that_moves": {"Pr": 0.09, "Ni": 0.01, "Ga": 0.28}, "three_lowest_branches_share_of_lambda_percent": 33, "most_strongly_coupled_share_of_the_zone_that_gives_half_of_lambda_percent": 44, "superconducting_temperature_without_4f_moments_K": 0.15, "superconducting_temperature_at_other_mu_star_without_4f_moments_K": {"0.10": 0.39, "0.16": 0}, "superconducting_temperature_anisotropic_without_4f_moments_K": 0.2, "superconducting_temperature_by_mcmillans_formula_without_4f_moments_K": 0.18, "superconducting_temperature_by_allen_and_dynes_formula_without_4f_moments_K": 0.18, "superconducting_gap_without_4f_moments_meV": 0.023, "london_penetration_depth_without_4f_moments_nm": 65, "coherence_length_without_4f_moments_nm": 4100, "sommerfeld_coefficient_with_phonon_enhancement_mJ_per_K2_per_mol_of_formula_units": 11, "states_of_both_spins_at_fermi_level_per_eV_per_atom": 0.24, "plasma_energy_eV": 3.6, "root_mean_square_fermi_speed_1e6_m_per_s": 0.64, "coupling_weighted_logarithmic_mean_phonon_energy_meV": 11, "coupling_weighted_root_mean_square_phonon_energy_meV": 14, "lambda_times_mean_square_phonon_energy_meV2": 74, "phonon_energy_below_which_half_of_lambda_lies_meV": 10, "highest_phonon_energy_meV": 33}, "ground_state": {"method": "r²SCAN", "program": "our DFT code", "energy_above_hull_meV_per_atom": 0, "magnetic_order_without_4f_moments": "none"}, "notes_on_the_results": {"notes": ["The density of states is averaged over much less than 0.1 eV, and a mean over that range differs from it.", "The anisotropic transition temperature is from equations that let the gap vary over the Fermi surface, and follow the density of states away from the Fermi level. At a quarter of that temperature, the middle 90% of the states at the Fermi level have gaps of 0.015 to 0.039 meV, a spread of 86% of their mean. With a transition under 1 K, that spread is unsure, and isn't among the values.", "With an eighth of the points on the mesh for the Fermi surface, λ comes out within 1%, and the transition within 0.1 K. The full mesh's density of states is within 3% of the converged one. The phonons' own mesh wasn't refined. The phonons were calculated directly at none of the wavevectors that would double the primitive cell, so an instability there could be missed."]}, "run_times": {"this_property": ["Our DFT code, r²SCAN single point (14 atoms, 32 k-points): 10 s on 4 vCPUs (Intel Xeon).", "Our DFT code, r²SCAN single point (14 atoms, 324 k-points): 27 s on 16 vCPUs (Intel Xeon).", "Our DFT code, r²SCAN relaxation (14 atoms, 140 k-points, 4 steps): 14 s on 16 vCPUs (Intel Xeon).", "Our DFT code, r²SCAN DFPT electron–phonon coupling with its ground state, Boltzmann resistivity and Eliashberg equations (14 atoms, 243 k-points, 9-point q-mesh, 4,608-point fine k- and q-mesh): 53 min on 60 vCPUs (Intel Xeon).", "Together these used 53 vCPU-hours."]}}